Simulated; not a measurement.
{"formula": "KLi2CrH6", "space_group": "Pnnm", "property": "refractive index and optical absorption", "method": {"name": "r²SCAN by independent particles, moved to HSE06's gap, without excitons, local fields, phonons or spin–orbit coupling", "program": "dft", "known_error": "We have no test on magnets, and in our tests on 54 other crystals with direct gaps over 1.2 eV, it missed the refractive index measured below the gap by 3% on average."}, "notes": ["In a magnet one shift for all transitions is crude, and those within an ion's own shell, which colour many such crystals, are missing.", "HSE06 can open a false gap in a magnetic chalcogenide, pnictide or intermetallic compound of V, Cr, Fe, Co or Ni that is really a metal, or make a real gap far too wide: in one of our tests three times the measured one.", "The onsets share the error of HSE06's gap. In our tests on 44 magnetic insulators of 3d metals, HSE06 missed the measured gap, mostly an edge of absorption, by 0.7 eV on average, and was usually too wide.", "The remaining notes are on the crystal's structure and ground state.", "r²SCAN can choose the wrong magnetic order, or give one to a crystal that really has none."], "caution": "The crystal's structure or ground state is in some doubt; see the notes after the results.", "structure": {"cell": {"a": 5.356, "b": 7.445, "c": 5.319}, "sites": [["K", "2a", 0, 0, 0], ["Li", "4g", 0.4379, 0.2875, 0], ["Cr", "2c", 0, 0.5, 0], ["H", "4g", 0.3089, 0.5469, 0], ["H", "8h", 0.0768, 0.3394, 0.2217]], "relaxed_in": "r²SCAN", "starting_structure": "a calculated one from the Alexandria database"}, "values": {"refractive_index_at_long_wavelengths": 1.85, "electronic_permittivity": 3.43, "refractive_index_at_589_nm": 1.91, "refractive_index_at_589_nm_by_polarisation": {"along a": 1.97, "along b": 1.9, "along c": 1.87}, "birefringence_at_long_wavelengths": 0.082, "birefringence_at_589_nm": 0.098, "abbe_number": 19, "onset_of_direct_absorption_at_1_per_μm_eV": 4.16, "onset_above_band_gap_eV": 0.22, "onset_of_direct_absorption_at_10_per_μm_eV": 4.57, "direct_absorption_at_589_nm_per_μm": 0, "efficiency_of_an_ideal_solar_cell_0.5_μm_thick_by_direct_absorption_percent": 0.0}, "ground_state": {"method": "r²SCAN", "program": "dft", "energy_above_hull_meV_per_atom": 50, "magnetic_order": "antiferromagnetic"}, "notes_on_the_results": {"notes": ["Every transition is moved up by 0.87 eV, which makes the least direct gap 3.94 eV, as in HSE06. That is also its band gap.", "The transition across r²SCAN's least direct gap is weak: its Kane energy 2|p|²/m is 0.20 eV, as a mean over polarisations (0.61 along a, 0.00 along b and 0.00 along c). The first transition at that point whose mean Kane energy is 1 eV or more lies 0.61 eV higher.", "Some polarisation reaches 1 per μm at 4.01 eV, and at 4.24 eV all of them do, a spread of 0.23 eV. By axis, it is first reached at 4.01 eV along a, 4.24 eV along b and 4.18 eV along c.", "Up to 11 eV, the mean ε₂, smoothed by 0.1 eV, has peaks of 5.2 at 5.8 eV and 3.5 at 9.8 eV.", "The remaining notes are on the crystal's structure and ground state.", "Without a U, the gap in r²SCAN of a compound with moments on an open d shell can be several times too narrow."]}, "run_times": {"this_property": ["HSE06 single point with band energies (40 atoms, 16 k-points, bands at 1 k-point, spin-polarised): 46 s on 16 vCPUs (Intel Xeon).", "r²SCAN single point with independent-particle optics (40 atoms, 96 k-points, 48-point k-mesh for the optics, 191 bands, k·p interpolation between the k-points, spin-polarised): 50 s on 16 vCPUs (AMD EPYC).", "r²SCAN single point with independent-particle optics (40 atoms, 96 k-points, 1 k-point for the optics, 78 empty bands, spin-polarised): 59 s on 16 vCPUs (Intel Xeon).", "Together these used 41 vCPU-minutes."]}}